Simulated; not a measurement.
{"reaction": "Si(NMe2)3(OSiH3) → Si(NMe2)3 + OSiH3", "what": "Loss of OSiH3 from tris(dimethylamino)(siloxy)silane as a radical, in the gas", "ligands": {"NMe2": "dimethylamido", "OSiH3": "siloxo"}, "about": "Each species is calculated as one uncharged molecule in vacuum, in its lowest form found, whatever its form in a real solid, liquid or vapour. Molecules are chosen to fill series, and some have never been made.", "series": ["Loss of OSiH3 from M(NMe2)3(OSiH3) as a radical, in the gas", "Loss of X from Si(NMe2)3X as a radical, in the gas", "Loss of OSiH3 from Si(OSiH3)Z3 as a radical, in the gas"], "method": {"program": "The DFT code, in Gaussian basis sets, with all electrons and scalar relativity (X2C).", "structures": "Shapes, conformers and spins were searched with the learned potential OrbMol-v2. The lowest few of each spin were then relaxed in PBE0-D3(BJ), which also gave the harmonic vibrations. That used x2c-TZVPPall on C and H, and the energies' basis on other atoms.", "energies": "Single points on those structures, each with a search for lower electronic states, in x2c-TZVPPall (quadruple zeta from K on) with added diffuse functions, and with no counterpoise correction. Open shells are unrestricted, and so is a singlet where that lowers it. Each species has the spin that is lowest in ωB97M-V, which is the main method. ωB97M(2) is a double hybrid.", "CCSD(T)": "On restricted Hartree–Fock orbitals, in x2c-TZVPPall, plus MP2's change on going to x2c-QZVPPall with added diffuse functions. Hf to Hg instead have cc-pwCVTZ-PP and cc-pwCVQZ-PP, with core potentials. The valence is correlated, with any shells just under it, and the rest is frozen. It isn't extrapolated to a complete basis.", "thermal_terms": "An ideal gas at 1 bar, of rigid rotors with PBE0-D3(BJ)'s unscaled harmonic vibrations. The entropy of modes under about 100 cm⁻¹ is damped by Grimme's formula. Only one conformer counts, so entropies and free energies of floppy molecules are rough. All the methods share these terms, and the spin–orbit shift.", "charges_and_bond_orders": "Intrinsic charges and spin populations come from the DFT code's own form of intrinsic atomic orbitals, and bond orders are Wiberg–Mayer indices in similar orbitals.", "spin_orbit_coupling": "Only degenerate radicals' first-order lowering is counted, from their PBE0 orbitals, or for a free atom from the DFT code's built-in PBE atom."}, "check_against_measurements": "This reaction counts as unchecked, as the check had too few cases like it. On 36 measured main-group bond enthalpies (nearly all to H, halogens or alkyls, and none of them to Ga or In), ωB97M-V is off by a mean of 10 kJ/mol (3.1%), and passes the marks that were set beforehand.", "check_of_the_search": "Of 139 random reactions that were searched again, with 2.5 times the effort and other random starts, 0 of 263 species and 2 of 32 saddles came out over 4 kJ/mol lower. The largest fall in a barrier was 41 kJ/mol (13%). The reaction enthalpies moved by a mean of 0.1 kJ/mol (0.04%). That leaves out 1 whose repeat hadn't ended.", "products_less_reactants": {"enthalpy_at_298_K_kJ_per_mol": {"ωB97M-V": 589.3, "PBE0-D3(BJ)": 556.4, "r²SCAN-D4": 548.1, "ωB97M(2)": 587.9, "CCSD(T)": 590.8}, "agreement": "The 5 values agree on its sign. They span 43 kJ/mol, or 7% of ωB97M-V's.", "its_parts_kJ_per_mol": {"ωB97M-V electronic energy": 603.5, "spin–orbit shift": -0.7, "PBE0-D3(BJ) zero-point energy": -16.1, "heating to 298 K": 2.7}, "PBE0-D3(BJ)_entropy_at_298_K_J_per_mol_K": 184, "ωB97M-V_Gibbs_energy_at_1_bar_kJ_per_mol": {"298 K": 534, "500 K": 495, "700 K": 456}, "D3(BJ)_dispersion's_part_of_PBE0's_value_kJ_per_mol": 18.8}, "the_broken_bond_in_PBE0-D3(BJ)": {"ligand": "OSiH3", "distances_Å": {"Si–O": 1.648}, "bond_order": 0.72, "relaxed_force_constant_N_per_m": 425, "ligand's_intrinsic_charge_e": -0.48, "ligand's_Bader_charge_e": -0.84, "electronic_energy_to_part_the_unrelaxed_fragments_kJ_per_mol": 579, "their_relaxation_afterwards_kJ_per_mol": {"the rest": -4, "the ligand": -4}}, "ceilings_on_the_rate": {"method": "A rough ceiling, as no path was searched: the equilibrium constant, times the rate at which the two products would rejoin if every collision of hard spheres 5 Å across did so, and at most kT/h. A barrier to rejoining, a change of spin or the need to line up makes the real rate lower, perhaps by powers of ten. It's the forward rate alone, in the high-pressure limit, so a small molecule at a reactor's pressure can be far slower, and a surface far faster. The rates aren't checked against measurements, and an error of 10 kJ/mol changes one 8-fold at 300 °C. The methods share their entropies, whose error can be tenfold too, and isn't in the spread.", "200 °C": {"log10_of_the_rate_per_s": {"ωB97M-V": -45.4, "PBE0-D3(BJ)": -41.8, "r²SCAN-D4": -40.9, "ωB97M(2)": -45.3, "CCSD(T)": -45.6}, "spread_across_methods_in_powers_of_ten": 4.7, "in_ωB97M-V": {"set_by": "the products' parting", "ΔH_kJ_per_mol": 589, "log10_of_the_prefactor_of_exp(−ΔH/RT)_per_s": 19.5}}, "300 °C": {"log10_of_the_rate_per_s": {"ωB97M-V": -34.1, "PBE0-D3(BJ)": -31.1, "r²SCAN-D4": -30.3, "ωB97M(2)": -33.9, "CCSD(T)": -34.2}, "spread_across_methods_in_powers_of_ten": 3.9, "in_ωB97M-V": {"set_by": "the products' parting", "ΔH_kJ_per_mol": 588, "log10_of_the_prefactor_of_exp(−ΔH/RT)_per_s": 19.5}}, "400 °C": {"log10_of_the_rate_per_s": {"ωB97M-V": -26.1, "PBE0-D3(BJ)": -23.5, "r²SCAN-D4": -22.9, "ωB97M(2)": -26.0, "CCSD(T)": -26.2}, "spread_across_methods_in_powers_of_ten": 3.3, "in_ωB97M-V": {"set_by": "the products' parting", "ΔH_kJ_per_mol": 587, "log10_of_the_prefactor_of_exp(−ΔH/RT)_per_s": 19.5}}}, "species": [{"species": "Si(NMe2)3(OSiH3)", "name": "tris(dimethylamino)(siloxy)silane", "formula": "C6H21N3OSi2", "spin": "singlet", "starts_relaxed": {"by the learned potential": 32, "by DFT, until clearly higher": 2}, "in_PBE0-D3(BJ)": {"bonds_to_the_centre": [{"ligand": "NMe2", "count": 3, "distances_Å": {"Si–N": 1.708}, "bond_order": 0.82, "relaxed_force_constant_N_per_m": 439, "ligand's_intrinsic_charge_e": -0.36}, {"ligand": "OSiH3", "count": 1, "distances_Å": {"Si–O": 1.648}, "bond_order": 0.72, "relaxed_force_constant_N_per_m": 425, "ligand's_intrinsic_charge_e": -0.48}], "angles_degrees": {"N–Si–N": [107, 112, 114], "N–Si–O": [105, 107, 113]}, "centre's_charge_e": {"intrinsic": 1.57, "Bader": 3.19}, "dipole_moment_D": 1.16, "highest_filled_level_eV": -6.09, "orbital_gap_eV": 5.82, "zero_point_energy_kJ_per_mol": 733.6, "entropy_at_298_K_J_per_mol_K": 577, "strongest_harmonic_infrared_bands_[cm⁻¹,km/mol]": [[975, 414], [1029, 430], [1076, 342], [2984, 310], [3019, 293]], "atoms_Å": "Si 0.000 0.000 0.000; C 2.138 1.612 0.566; N 0.762 1.283 0.831; C 0.229 1.923 2.004; H 2.812 1.280 1.370; H 2.267 2.697 0.458; H 2.472 1.146 -0.362; H -0.823 1.671 2.130; H 0.305 3.014 1.920; H 0.764 1.629 2.920; C 0.005 -2.759 0.054; N 0.452 -1.521 0.642; C 1.079 -1.689 1.926; H -0.462 -2.576 -0.915; H -0.727 -3.274 0.692; H 0.843 -3.450 -0.105; H 1.957 -2.345 1.854; H 1.410 -0.726 2.315; H 0.396 -2.136 2.662; C 1.448 -0.762 -2.252; N 0.344 -0.043 -1.672; C -0.270 0.891 -2.583; H 2.231 -0.083 -2.618; H 1.897 -1.429 -1.515; H 1.120 -1.369 -3.106; H 0.443 1.651 -2.931; H -1.102 1.405 -2.101; H -0.661 0.375 -3.469; Si -2.972 -0.572 0.380; O -1.612 0.300 0.164; H -4.096 0.367 0.610; H -2.843 -1.473 1.557; H -3.269 -1.402 -0.817"}}, {"species": "Si(NMe2)3", "name": "tris(dimethylamido)silicon", "formula": "C6H18N3Si", "spin": "doublet", "⟨S²⟩_in_ωB97M-V": 0.752, "starts_relaxed": {"by the learned potential": 32, "by DFT, until clearly higher": 1}, "in_PBE0-D3(BJ)": {"bonds_to_the_centre": [{"ligand": "NMe2", "count": 3, "distances_Å": {"Si–N": 1.728}, "bond_order": 0.89, "relaxed_force_constant_N_per_m": 370, "ligand's_intrinsic_charge_e": -0.33}], "angles_degrees": {"N–Si–N": [108, 110]}, "centre's_charge_e": {"intrinsic": 1.02, "Bader": 2.32}, "centre's_intrinsic_spin_population": 0.68, "dipole_moment_D": 0.96, "highest_filled_level_eV": -4.45, "orbital_gap_eV": 3.3, "zero_point_energy_kJ_per_mol": 650.1, "entropy_at_298_K_J_per_mol_K": 510, "strongest_harmonic_infrared_bands_[cm⁻¹,km/mol]": [[1016, 439], [1243, 182], [1325, 171], [2982, 630], [3016, 274]], "atoms_Å": "Si 0.000 0.000 0.000; C -2.294 -1.256 -1.024; N -1.234 -1.208 -0.052; C -1.082 -2.426 0.703; H -3.261 -1.434 -0.537; H -2.355 -0.309 -1.560; H -2.146 -2.060 -1.758; H -0.238 -2.343 1.391; H -0.901 -3.293 0.054; H -1.980 -2.638 1.297; C 0.064 0.941 -2.590; N -0.280 1.191 -1.214; C -0.769 2.521 -0.964; H -0.813 1.019 -3.247; H 0.477 -0.064 -2.700; H 0.816 1.653 -2.955; H -0.973 2.652 0.098; H -1.700 2.715 -1.516; H -0.042 3.284 -1.272; C 1.098 1.516 2.009; N -0.021 0.727 1.562; C -1.047 0.552 2.556; H 1.855 1.578 1.225; H 1.572 1.080 2.899; H 0.791 2.539 2.265; H -0.662 0.051 3.454; H -1.862 -0.047 2.151; H -1.459 1.520 2.874"}}, {"species": "OSiH3", "name": "siloxyl radical", "formula": "H3OSi", "smiles": "[O][SiH3]", "spin": "doublet", "⟨S²⟩_in_ωB97M-V": 0.754}], "run_times": ["search over shapes, conformers and spins, with the learned potential OrbMol-v2, 3 runs (5 to 33 atoms): 13 to 199 s each on 4 vCPUs (AMD EPYC).", "PBE0-D3(BJ) relaxations and vibrations, in the DFT code, 2 runs (28 to 33 atoms): 95 to 326 s each on 16 vCPUs (AMD EPYC).", "single points in four functionals, with PBE0's charges and bond orders, in the DFT code, 2 runs (28 to 33 atoms): 55 to 172 s each on 16 vCPUs (AMD EPYC).", "PBE0-D3(BJ) relaxations and vibrations, in the DFT code (5 atoms): 57 s on 4 vCPUs (AMD EPYC).", "single points in four functionals, with PBE0's charges and bond orders, in the DFT code (5 atoms): 24 s on 4 vCPUs (AMD EPYC).", "CCSD(T) in a triple-zeta basis, and MP2 in a quadruple-zeta one, in the DFT code, 2 runs (28 to 33 atoms): 60 to 63 s each on one H200.", "CCSD(T) in a triple-zeta basis, and MP2 in a quadruple-zeta one, in the DFT code (5 atoms): 19 s on 4 vCPUs (AMD EPYC).", "PBE0-D3(BJ) single points of the two unrelaxed fragments, in the DFT code (28 atoms): 14 s on 8 vCPUs (AMD EPYC)."]}